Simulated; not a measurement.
{"formula": "Ti2InC", "space_group": "P6_3/mmc", "property": "the elastic constants, and the bulk, shear and Young's moduli", "method": {"name": "small strains, starting from the crystal as relaxed in revTPSS", "program": "VASP 6.6.1", "run_in": "revTPSS", "as_run": ["VASP strained the relaxed crystal, in revTPSS."], "in_general": "The cell is strained slightly along each independent direction, its atoms are relaxed, and the elastic constants are read from the stresses, in the ground state's own method and magnetic order. The moduli are Hill's means for a dense polycrystal at 0 K. They say how a perfect crystal gives at first, and nothing of when it yields or breaks. Our DFT code, VASP or ABINIT gives the forces and stresses, and our own scripts fit the constants to them. Outside our DFT code they also relax the atoms, and they correct VASP's stress for its cutoff."}, "notes": ["VASP strained the relaxed crystal, in revTPSS."], "structure": {"cell": {"a": 3.115, "c": 14.044}, "sites": [["Ti", "4f", "1/3", "2/3", 0.5794], ["In", "2c", "1/3", "2/3", 0.25], ["C", "2a", 0, 0, 0]], "relaxed_in": "revTPSS", "starting_structure": "a calculated one from the Materials Project"}, "values": {"bulk_modulus_in_GPa": 140, "shear_modulus_in_GPa": 108, "Young's_modulus_in_GPa": 258}, "notes_on_the_results": {"notes": ["Elastic constants in GPa (atoms relaxed under strains of about 2%, x along a and y in the plane of a and b): C₁₁ = 305, C₁₂ = 70.5, C₁₃ = 61.2, C₃₃ = 270, C₄₄ = 97.6.", "A polycrystal, by Hill's mean: bulk modulus 140 GPa, shear modulus 108 GPa, Young's modulus 258 GPa, Poisson's ratio 0.19."]}, "run_times": {"this_calculation": ["The learned potential PET-OMat, finite-difference Hessian to precondition DFT's relaxation, 4 runs (8 atoms): 10 to 11 s each on 4 vCPUs (AMD EPYC), summing to 41 s.", "VASP, revTPSS relaxation in a fixed cell for the elastic constants, 2 runs (8 atoms, 2,420 k-points, 3 steps): 12 to 13 min each on 16 vCPUs (AMD EPYC).", "VASP, revTPSS relaxation in a fixed cell for the elastic constants, 2 runs (8 atoms, 2,420 k-points): 49 min (7 steps) and 49 min (5 steps) on 32 vCPUs.", "Together these used 59 vCPU-hours."]}}